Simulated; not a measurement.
{"formula": "Ti2Pd6Au", "space_group": "C2/m", "property": "Mössbauer parameters", "of": {"nucleus": "197Au"}, "method": {"name": "r²SCAN", "program": "dft", "known_error": "Those of linear gold(I) were 11 to 38% too small, and those of square-planar gold(III) up to 1.9 mm/s off, most of all where the measured one is near zero."}, "notes": ["Spin–orbit coupling is left out, which can move the gradients at and beside Au. In our tests it moved some heavy elements' by next to nothing, and Bi's in Bi₂Se₃ by over half.", "The line was fitted to shifts from −1.47 to +2.45 mm/s, so one outside that range may be further off."], "values": {"sites": {"Au": {"isomer_shift_mm_per_s": null, "quadrupole_splitting_mm_per_s": -2.4, "Vzz_1e21_V_per_m2": -22.2, "asymmetry": 0.32, "Vzz_axis": "at 39° to its shortest bond (to Pd)"}}}, "structure": {"cell": {"a": 8.85, "b": 3.903, "c": 8.321, "beta": 108.44}, "sites": [["Ti", "4i", 0.3228, 0, 0.7641], ["Pd", "4i", 0.0023, 0, 0.3309], ["Pd", "4i", 0.3329, 0, 0.1113], ["Pd", "4i", 0.3331, 0, 0.4443], ["Au", "2a", 0, 0, 0]], "relaxed_in": "r²SCAN", "starting_structure": "a calculated one from the Alexandria database"}, "ground_state": {"method": "r²SCAN", "program": "dft", "energy_above_hull_meV_per_atom": 56, "magnetic_order": "none"}, "notes_on_the_results": {"notes": ["The parameters are for atoms at rest. Velocities are for the γ ray of 77.3 keV. The splitting has the sign of eQVzz, for the ground level's tabulated quadrupole moment Q of +547 mb (Stone, IAEA, INDC(NDS)-0833, 2021).", "At Au the isomer shift comes out as +3.31 mm/s.", "By Löwdin's projections in the DFT code, Au's d orbitals hold 9.64 electrons, and dxy + dx²−y² − (dxz + dyz)/2 − dz² is −0.03, with z along the axis of Vzz. These counts move charge from anions to cations, so they compare only between sites with like neighbours, and to about 0.03 electron. A positive imbalance makes Vzz more positive, but uneven p orbitals, which aren't counted, often outweigh it.", "The isomer shift is against a source in Pt, from the density at the nucleus by a straight line that is fitted to the measured shifts of 12 sites. It misses those by nearly a fifth of their range, so the shift isn't given as a value."]}, "run_times": {"this_property": ["r²SCAN single point with electric field gradients (9 atoms, 3,072 k-points): 1.7 min on 16 vCPUs (Intel Xeon).", "r²SCAN single point with electric field gradients on a coarser k-mesh as a check (9 atoms, 1,512 k-points): 2.5 min on 4 vCPUs (Intel Xeon).", "r²SCAN single point (9 atoms, 675 k-points): 22 s on 16 vCPUs (Intel Xeon).", "Together these used 43 vCPU-minutes."]}}